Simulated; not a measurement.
{"formula": "Pd15P2", "space_group": "R-3", "property": "optical response and colour of a metal", "method": {"name": "r²SCAN", "program": "dft", "known_error": "In our tests on 21 metals, its reflectance near 633 nm missed the measured one by 4 percentage points in the median, but by 19 to 28 in copper, TiN and AuAl₂, and in an earlier test by 38 in VN."}, "notes": ["The spectrum is that of independent particles, without local fields or spin–orbit coupling. The free electrons' damping isn't calculated, but taken as 0.1 eV. The transitions between bands are smeared by 0.1 eV, and their lifetimes, which would smooth peaks and dips, are left out.", "A reflectance is a flat surface's at normal incidence, and the colour is that of its mirror reflection in daylight. They and ε are means over polarisations. The film is free-standing and has that mean ε, and the sunlight is AM1.5G. The sphere is far smaller than the wavelength, and a value for a range is a mean over photon energy.", "The lowest plasmon is taken as the first energy at which ε₁ rises through zero with an ε₂ under 2, or under 5 if that zero is sharp."], "structure": {"cell": {"a": 7.161, "c": 17.172}, "sites": [["Pd", "3a", 0, 0, 0], ["Pd", "6c", 0, 0, 0.4208], ["Pd", "18f", 0.0219, 0.2583, 0.7043], ["Pd", "18f", 0.0524, 0.7882, 0.1308], ["P", "6c", 0, 0, 0.2154]], "relaxed_in": "r²SCAN", "starting_structure": "a measured one from the Crystallography Open Database"}, "values": {"unscreened_plasma_energy_of_free_electrons_eV": 3.12, "least_unscreened_plasma_energy_over_polarisations_eV": 3.01, "polarisation_of_plasmon_and_onset": "none, as they are those of the mean ε", "lowest_plasmon_eV": null, "interband_onset_eV": null, "reflectance_percent": {"450 nm": 56, "550 nm": 61, "633 nm": 65, "650 nm": 65}, "permittivity_at_633_nm": {"ε1": -9.4, "ε2": 23}, "interband_ε2": {"0.5 eV": 77, "0.75 eV": 55, "1 eV": 44, "1.25 eV": 38, "1.5 eV": 33, "2 eV": 22, "3 eV": 11, "5 eV": 5.2}, "plasmonic_quality_−ε1/ε2_at_633_nm": 0.4, "colour_CIELAB": {"L*": 82, "a*": 1, "b*": 5, "C*": 5}, "sunlight_absorbed_by_an_opaque_piece_percent": 37, "daylight_through_a_10_nm_film_percent": 23, "width_of_hyperbolic_range_eV": 0.0, "absorption_of_a_small_sphere_in_water_um2_per_um3": {"400 to 700 nm": 17, "700 to 1350 nm": 4.1}, "mean_interband_ε2_from_800_to_2500_nm": 47}, "ground_state": {"method": "r²SCAN", "program": "dft", "energy_above_hull_meV_per_atom": 3, "magnetic_order": "none"}, "notes_on_the_results": {"notes": ["The free electrons' plasma energy is 3.12 eV (3.2 across c and 3.0 along c). The mean ε₁ first rises through zero at 6.35 eV, but with an ε₂ of 3.4 that is too damped to count as a plasmon. With such a loss a zero counts only if its width is under a fifth of its energy, and this one's width is 4.18 eV. The mean ε has no plasmon up to 24 eV.", "The mean ε₂ of the transitions between bands is already over 1 at 0.3 eV, the lowest energy that is looked at, so no onset is given.", "At 633 nm, depending on the polarisation, it reflects 64% across c and 66% along c, a contrast of 2 points.", "The absorption of a small sphere of it in water has no strong, clear peak between 0.5 and 5 eV, but rises to 91 μm² per μm³ by 5 eV. The sphere's plasmon needs ε₁ near −3.5 and a small ε₂.", "From 7.05 eV to 7.15 eV, ε₁ is negative for one polarisation and positive for another, and that is the widest of several such stretches. But to count as hyperbolic it has to be larger in size than ε₂ in both, and no such range is 0.05 eV wide. Within that stretch it comes nearest at 7.08 eV, where ε is −0.02 + 3.6i across c and 0.67 + 3.6i along c."]}, "run_times": {"this_property": ["r²SCAN single point with independent-particle optics (17 atoms, 6×6×6 k-mesh, 153 empty bands): 18 min on 16 vCPUs (AMD EPYC)."]}}